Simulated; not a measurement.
{"formula": "Cs2AgSc3F12", "space_group": "R-3m", "property": "band gap", "method": {"name": "HSE06, without phonons or spin–orbit coupling, but for the values that name the coupling", "program": "dft"}, "notes": ["The change that spin–orbit coupling makes to the gap is from HSE06 made self-consistent with it.", "Coordinates of k are in the reciprocal axes of the conventional cell."], "structure": {"cell": {"a": 7.796, "c": 18.444}, "sites": [["Cs", "6c", 0, 0, 0.3786], ["Ag", "3a", 0, 0, 0], ["Sc", "9d", 0.5, 0, 0.5], ["F", "18h", 0.1264, 0.8736, 0.1676], ["F", "18h", 0.1651, 0.8349, 0.9401]], "relaxed_in": "r²SCAN", "starting_structure": "a calculated one from the Alexandria database"}, "values": {"band_gap_eV": 5.52, "gap_type": "indirect", "valence_top_at": "zone-boundary point k = (0, 0, 1.5)", "conduction_bottom_at": "Γ", "least_direct_gap_eV": 5.62, "least_direct_gap_at": "Γ", "band_gap_with_spin_orbit_eV": 5.4, "least_direct_gap_with_spin_orbit_eV": 5.5}, "ground_state": {"method": "r²SCAN", "program": "dft", "energy_above_hull_meV_per_atom": 24, "band_gap_eV": 4.05, "magnetic_order": "none"}, "notes_on_the_results": {"on_the_method": {"known_error": "In our tests on ten ionic halides to which it gave 4 to 6 eV, HSE06 was 1.1 to 2.6 eV narrower than the measured band gap."}}, "run_times": {"this_property": ["HSE06 single point with band energies (18 atoms, 16 k-points, bands at 2 k-points): 17 s on 16 vCPUs (Intel Xeon).", "r²SCAN+SOC single point with band energies (18 atoms, 3×3×3 k-mesh, with a search for the band edges over many further k-points): 13 s on 16 vCPUs (Intel Xeon).", "HSE06+SOC single point with band energies (18 atoms, 16 k-points, bands at 1 k-point): 1.7 min on 32 vCPUs (Intel Xeon).", "Together these used 63 vCPU-minutes."]}}